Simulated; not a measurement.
{"formula": "YZnCl5", "space_group": "C2/c", "property": "Bader charges", "method": {"name": "r²SCAN+rVV10, with Bader's analysis of the density", "program": "our DFT code", "known_error": "In our tests on over 100 crystals, our DFT code's and VASP's mean charges of an element differed by 0.01 e in the median, and by about 0.3 e at most, in perchlorates, where our DFT code's match a calculation with all the electrons."}, "notes": ["Sites are numbered by element in the order of the structure's list, and are given only where an element's atoms differ by 0.05 e or more.", "A Bader charge is not an oxidation state: in a salt it's usually smaller, and in an alloy it also counts how the atoms share the space.", "Our own script averages the atoms' charges, and gives any maximum of the density on a bond between two like atoms of a non-metal or metalloid to those atoms.", "The remaining notes are on the crystal's structure and ground state.", "The gap of a halide in r²SCAN+rVV10 is typically 25 to 35% too narrow, by our tests."], "caution": "The crystal's structure or ground state is in some doubt; see the notes after the results.", "values": {"mean_charges_e": {"Y": 2.2, "Zn": 1.2, "Cl": -0.68}, "charges_of_unlike_sites_e": {"Cl1": -0.74, "Cl2": -0.66, "Cl3": -0.67}, "mean_basin_volumes_Å3": {"Y": 14.0, "Zn": 11.9, "Cl": 31.8}}, "structure": {"cell": {"a": 6.903, "b": 12.123, "c": 9.58, "beta": 112.53}, "sites": [["Y", "4a", 0, 0, 0], ["Zn", "4e", 0, 0.2741, 0.25], ["Cl", "4e", 0, 0.9095, 0.25], ["Cl", "8f", 0.2057, 0.1695, 0.1644], ["Cl", "8f", 0.146, 0.3931, 0.4491]], "relaxed_in": "r²SCAN+rVV10", "starting_structure": "a calculated one from the Alexandria database"}, "ground_state": {"method": "r²SCAN+rVV10", "program": "our DFT code", "energy_above_hull_meV_per_atom": 38, "magnetic_order": "none"}, "notes_on_the_results": {"notes": ["The remaining notes are on the crystal's structure and ground state.", "The crystal's relaxation moved far from the starting structure."]}, "run_times": {"this_property": ["Our DFT code, r²SCAN+rVV10 single point with Bader charges (14 atoms, 120 k-points): 12 s on 16 vCPUs (Intel Xeon)."]}}